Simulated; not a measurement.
{"formula": "MnV2Se4", "space_group": "C2/m", "property": "refractive index and optical absorption", "method": {"name": "r²SCAN by independent particles, moved to HSE06's gap, without excitons, local fields, phonons or spin–orbit coupling", "program": "dft", "known_error": "We have no test on magnets, and in our tests on 54 other crystals with direct gaps over 1.2 eV, it missed the refractive index measured below the gap by 3% on average."}, "notes": ["HSE06 can open a false gap in a magnetic chalcogenide, pnictide or intermetallic compound of V, Cr, Fe, Co or Ni that is really a metal, or make a real gap far too wide: in one of our tests three times the measured one.", "The onsets share the error of HSE06's gap. In our tests on 44 magnetic insulators of 3d metals, HSE06 missed the measured gap, mostly an edge of absorption, by 0.7 eV on average, and was usually too wide.", "The remaining notes are on the crystal's structure and ground state.", "r²SCAN can choose the wrong magnetic order, or give one to a crystal that really has none."], "caution": "Some of these results are doubtful; see the notes after them.", "structure": {"cell": {"a": 13.545, "b": 3.687, "c": 6.245, "beta": 115.35}, "sites": [["Mn", "2a", 0, 0, 0], ["V", "4i", 0.2548, 0, 0.2949], ["Se", "4i", 0.1199, 0, 0.4633], ["Se", "4i", 0.3588, 0, 0.0167]], "relaxed_in": "r²SCAN", "starting_structure": "a calculated one from the Open Quantum Materials Database"}, "values": {"refractive_index_at_long_wavelengths": 3.52, "electronic_permittivity": 12.4, "refractive_index_at_589_nm": 3.51, "refractive_index_at_589_nm_by_polarisation": {"along b": 3.05, "at 11° from a": 3.46, "at 37° from c": 4.08}, "birefringence_at_long_wavelengths": 0.318, "birefringence_at_589_nm": 1.031, "abbe_number": null, "onset_of_direct_absorption_at_1_per_μm_eV": 1.25, "onset_above_band_gap_eV": 0.08, "onset_of_direct_absorption_at_10_per_μm_eV": 1.43, "direct_absorption_at_589_nm_per_μm": 34, "efficiency_of_an_ideal_solar_cell_0.5_μm_thick_by_direct_absorption_percent": 30.9}, "ground_state": {"method": "r²SCAN", "program": "dft", "energy_above_hull_meV_per_atom": 1, "magnetic_order": "antiferromagnetic"}, "notes_on_the_results": {"notes": ["Every transition is moved up by 0.62 eV, which makes the least direct gap 1.20 eV, as in HSE06. The band gap in HSE06 is 1.17 eV, and without phonons nothing is absorbed between the two.", "The transition across r²SCAN's least direct gap is weak: its Kane energy 2|p|²/m is 0.05 eV, as a mean over polarisations. No transition at that point up to 3.0 eV higher has a mean Kane energy of 1 eV.", "The polarisations' onsets lie close together: their spread, from where one reaches 1 per μm to where all do, is 0.07 eV.", "Up to 8 eV, the mean ε₂, smoothed, has peaks of 11 at 2.0 eV and 11 at 3.7 eV.", "Light of 589 nm lies above the direct gap, so the index there is the real part of a complex one, which we haven't tested and which can change fast with the wavelength. The mean index doesn't rise from 656 nm to 486, where it is 3.84 and 3.27, so it has no Abbe number.", "Sunlight (AM1.5G) offers 41.5 mA/cm² above the band gap of 1.17 eV, of which a film 500 nm thick on a mirror, with no reflection at its front, absorbs 38.4. With only the radiative loss of a perfect absorber with that gap, a film's efficiency would be 30.9%. That is as uncertain as the absorption near the edge.", "The shift exceeds the gap that it corrects, so the strength of the absorption near the edge is uncertain. Where that absorption is strong, the index is uncertain too, even at long wavelengths. In a magnet one shift for all transitions is crude, and those within an ion's own shell, which colour many such crystals, are missing. Its magnetic order, with its orbitals, has less symmetry than the given structure, and so adds to any difference between polarisations. Domains, or warmth, would average that part out.", "The remaining notes are on the crystal's structure and ground state.", "In its magnetic order, a distortion shifts atoms by up to 0.02 Å, which is averaged out in the structure that is given.", "Without a U, the gap in r²SCAN of a compound with moments on an open d shell can be several times too narrow."]}, "run_times": {"this_property": ["HSE06 single point with band energies (14 atoms, 30 k-points, bands at 12 k-points, spin-polarised): 2.4 min on 16 vCPUs (AMD EPYC).", "PBEsol+U single point, 6 runs (14 atoms, 8 k-points, spin-polarised): 8 to 19 s each on 4 vCPUs (AMD EPYC), summing to 82 s.", "PBEsol+U search for the lowest filling of the orbitals (14 atoms, 8 k-points, spin-polarised, light settings): 3.6 min on 4 vCPUs (AMD EPYC).", "HSE06 single point with band energies (14 atoms, 30 k-points, bands at 12 k-points, spin-polarised): 13 min on 16 vCPUs (AMD EPYC).", "r²SCAN single point with independent-particle optics, 2 runs (14 atoms, 144 k-points, spin-polarised): 1.7 min (1 k-point for the optics, 50 empty bands) and 19 min (85 empty bands) on 16 vCPUs (AMD EPYC).", "Together these used 10 vCPU-hours."]}}